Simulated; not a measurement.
{"formula": "Rh2Zn2Al7", "space_group": "C2/m", "property": "optical response and colour of a metal", "method": {"name": "r²SCAN", "program": "dft", "known_error": "In our tests on 21 metals, its reflectance near 633 nm missed the measured one by 4 percentage points in the median, but by 19 to 28 in copper, TiN and AuAl₂, and in an earlier test by 38 in VN."}, "notes": ["The spectrum is that of independent particles, without local fields or spin–orbit coupling. The free electrons' damping isn't calculated, but taken as 0.1 eV. The transitions between bands are smeared by 0.1 eV, and their lifetimes, which would smooth peaks and dips, are left out.", "A reflectance is a flat surface's at normal incidence, and the colour is that of its mirror reflection in daylight. They and ε are means over polarisations. The film is free-standing and has that mean ε, and the sunlight is AM1.5G. The sphere is far smaller than the wavelength, and a value for a range is a mean over photon energy.", "The lowest plasmon is taken as the first energy at which ε₁ rises through zero with an ε₂ under 2, or under 5 if that zero is sharp. The strongest peak of energy loss can lie far higher. Over 8 eV ε₁ often grazes zero, so the plasmon can be many eV wide, and another zero could have counted. Its energy hasn't been tested against measurement."], "values": {"unscreened_plasma_energy_of_free_electrons_eV": 4.22, "least_unscreened_plasma_energy_over_polarisations_eV": 3.63, "polarisation_of_plasmon_and_onset": "in the direction in which the crystal conducts best", "lowest_plasmon_eV": 17.56, "interband_onset_eV": null, "reflectance_percent": {"450 nm": 62, "550 nm": 61, "633 nm": 61, "650 nm": 61}, "permittivity_at_633_nm": {"ε1": 0.83, "ε2": 31}, "interband_ε2": {"0.5 eV": 62, "0.75 eV": 46, "1 eV": 46, "1.25 eV": 44, "1.5 eV": 37, "2 eV": 30, "3 eV": 19, "5 eV": 9.4}, "colour_CIELAB": {"L*": 82, "a*": 0, "b*": 0, "C*": 0}, "sunlight_absorbed_by_an_opaque_piece_percent": 37, "daylight_through_a_10_nm_film_percent": 14, "width_of_hyperbolic_range_eV": 0.0, "absorption_of_a_small_sphere_in_water_um2_per_um3": {"400 to 700 nm": 10, "700 to 1350 nm": 3.4}, "mean_interband_ε2_from_800_to_2500_nm": 46}, "structure": {"cell": {"a": 6.355, "b": 7.548, "c": 7.021, "beta": 104.11}, "sites": [["Rh", "4i", 0.3841, 0, 0.6654], ["Zn", "4g", 0, 0.3106, 0], ["Al", "2c", 0, 0, 0.5], ["Al", "4i", 0.1331, 0, 0.8904], ["Al", "8j", 0.2187, 0.3153, 0.6785]], "relaxed_in": "r²SCAN", "starting_structure": "a calculated one from the Alexandria database"}, "ground_state": {"method": "r²SCAN", "program": "dft", "energy_above_hull_meV_per_atom": 57, "magnetic_order": "none"}, "notes_on_the_results": {"notes": ["The free electrons' plasma energy is 4.22 eV (4.6 at 9° from c, 4.4 nearly perpendicular to the bc plane and 3.6 along b). The plasmon is given for light polarised in the direction in which the crystal conducts best. That polarisation's ε₁ first rises through zero at 0.82 eV, but with an ε₂ of 57 that is too damped to count as a plasmon. The lowest zero that is sharp, or has little loss, is the plasmon at 17.56 eV.", "For light polarised in the direction in which the crystal conducts best, the ε₂ of the transitions between bands is already over 1 at 0.3 eV, the lowest energy that is looked at, so no onset is given. A clear window, in which it stays under 1 just above the plasmon, is looked for only where the plasmon lies under 5 eV.", "At 633 nm, by axis, ε is −6.1 + 25i at 15° from c, 0.89 + 34i at 29° from a and 7.7 + 33i along b. Depending on the polarisation, the reflectance runs from 59 to 62%, a contrast of 3 points.", "The absorption of a small sphere of it in water has no strong, clear peak between 0.5 and 5 eV, but rises to 52 μm² per μm³ by 5 eV. The sphere's plasmon needs ε₁ near −3.5 and a small ε₂.", "From 1.01 eV to 2.22 eV, ε₁ is negative for one polarisation and positive for another, and that is the widest of several such stretches. But to count as hyperbolic it has to be larger in size than ε₂ in both, and no such range is 0.05 eV wide. Within that stretch it comes nearest at 1.28 eV, where ε is −13 + 46i at 32° from c and 12 + 42i along b."]}, "run_times": {"this_property": ["r²SCAN single point with independent-particle optics (11 atoms, 384 k-points, 102 bands, k·p interpolation between the k-points): 40 s on 16 vCPUs (AMD EPYC)."]}}